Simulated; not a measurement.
{"formula": "Ca3In2As4", "space_group": "Pnnm", "property": "point defect", "of": {"defect": "interstitial H"}, "method": {"name": "r²SCAN+rVV10 supercell at one k-point, searched from several starting structures in PBEsol, corrected for its size, and set against HSE06's band edges", "program": "VASP 6.6.1, with our DFT code for the band edges and the permittivity, and pydefect 0.10.1 for the correction", "known_error": "Hydrogen's levels were 0.07 eV from measured ones on average in eight semiconductors; formation energies were 0.5 eV off for Schottky and Frenkel pairs, nearly all in halides, and a like calculation of neutral oxygen vacancies was 0.8 eV off."}, "notes": ["Charges from +1 to −3 were calculated, in a supercell of 72 atoms whose images lie 10.9 Å apart. There, at one mean-value k-point, away from Γ, VASP relaxed 18 defect structures with PBEsol, and then, with r²SCAN+rVV10, the best at each charge that the defect held. A relaxation stops, often at its first step in the second functional, once it is predicted to gain under 4 meV more in the first or 8 meV in the second, and that gain is counted. One that runs out of steps may have up to 50 meV left. The size correction (after Kumagai and Oba) uses a static permittivity of 16 to 24 by axis.", "H₂ is taken as no richer than at 1000 K and 1 bar, and all else is at 0 K.", "Only its likeliest places were calculated, so a lower one may have been missed. Only the nearest neighbours are listed, so longer bonds may be left out."], "caution": "Some of these results are doubtful; see the notes after them.", "values": {"host_band_gap_eV": 0.88, "stable_charges": [1, -1], "transition_levels": [{"charges": "+1/-1", "above_valence_band_eV": 0.58, "below_conduction_band_eV": 0.29}], "formation_energy_with_fermi_level_at_valence_band_top_eV": {"+1": 1.16, "-1": 2.32}, "formation_energy_with_fermi_level_in_mid_gap_eV": 1.6, "growth_for_these_energies": {"favours_the_defect": "most", "chemical_potentials_from_elements_at_0_K_eV": {"H": -0.71}, "in_equilibrium_with": ["H₂ gas at 1000 K and 1 bar"]}}, "structure": {"cell": {"a": 6.606, "b": 16.095, "c": 4.314}, "sites": [["Ca", "2a", 0, 0, 0], ["Ca", "4g", 0.2779, 0.1954, 0], ["In", "4g", 0.14, 0.4117, 0], ["As", "4g", 0.2289, 0.827, 0], ["As", "4g", 0.2576, 0.5708, 0]], "relaxed_in": "r²SCAN+rVV10", "starting_structure": "a calculated one from the Materials Project"}, "ground_state": {"method": "r²SCAN+rVV10", "program": "our DFT code", "energy_above_hull_meV_per_atom": 0, "magnetic_order": "none"}, "notes_on_the_results": {"notes": ["Aligned by the mean electrostatic potential, HSE06's valence-band top lies 0.13 eV below r²SCAN+rVV10's, and its conduction-band bottom 0.10 eV above r²SCAN+rVV10's, whose gap is 0.65 eV with the supercell's settings. Unless it is said below, a deep level stays put while those edges move, so its depth changes by that edge's shift.", "The level (+1/−1) takes more than one electron at once (negative U), and there the charge 0 lies 0.29 eV higher by a hydrogen-like estimate.", "At a charge of +1, it has 1 As at 1.57 Å. At a charge of −1, it has 3 Ca at 2.20 to 2.29 Å.", "In r²SCAN+rVV10 the lowest state at a charge of −1 came from the proton's own structure, and lies 0.57 eV below the best from the other starting structures.", "With the Fermi level at the valence-band top, the formation energy is 4.47 eV at a charge of −2 and 6.14 eV at −3. By these runs those charges are never stable, and in a larger cell the defect may not keep them.", "The remaining notes are on the crystal's structure and ground state.", "Learned potentials relaxed some other structures of this formula and put them higher, and DFT didn't calculate them, so one may still be lower.", "At its size, the gap in r²SCAN+rVV10 is typically 20 to 40% too narrow, by our tests, and can be under half the real one."]}, "run_times": {"this_property": ["Our DFT code, r²SCAN single point, 2 runs (18 atoms): 15 s (24 k-points) and 22 s (84 k-points) on 4 vCPUs (AMD EPYC).", "Our DFT code, r²SCAN single point with band energies (18 atoms, 48 k-points, bands at 90 k-points): 24 s on 16 vCPUs (AMD EPYC).", "Our DFT code, r²SCAN single point with band energies (18 atoms, 48 k-points, bands at 4 k-points): 20 s on 4 vCPUs (AMD EPYC).", "Our DFT code, HSE06 single point with band energies (18 atoms, 32 k-points, bands at 1 k-point): 1.9 min on 32 vCPUs (Intel Xeon).", "Our DFT code, r²SCAN single point with band energies (18 atoms, 64 k-points, bands at 4 k-points): 21 s on 4 vCPUs (AMD EPYC).", "Our DFT code, r²SCAN DFPT Γ-point phonons, permittivity and Born charges with their ground state (18 atoms, 84 k-points, further k-points of its own for the field's response): 8.8 min on 16 vCPUs (Intel Xeon).", "pydefect, finite-size charge corrections, 21 runs: 2 to 3 s each on 4 vCPUs (AMD EPYC), summing to 48 s.", "Its runs, timed or not, include those on the perfect crystal, and any on an element, but not those behind its hull of competing phases."]}}